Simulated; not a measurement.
{"formula": "Ac(OH)2Cl", "space_group": "P2_1/m", "property": "electric field gradients and quadrupole couplings", "method": {"name": "r²SCAN", "program": "dft", "known_error": "In our tests on 74 crystals, 83 quadrupole couplings of various elements lay typically 10% from the measured ones, and within 25% four times in five, though small ones can be far off."}, "notes": ["The gradients are for atoms at rest. Vzz is the tensor's principal value of largest size. A coupling is the size of eQVzz/h, for the isotope's tabulated quadrupole moment Q (Stone, IAEA, INDC(NDS)-0833, 2021). A site's number counts its element's sites in the structure's order.", "We haven't compared a gradient at Ac with measurement, so the known error doesn't cover it.", "Our tests had no ²H. Where water or a CH₃, NH₃ or NH₄ group turns, a measured coupling is an average, and can be far smaller.", "The values leave out spin–orbit coupling.", "The remaining notes are on the crystal's structure and ground state.", "The gap in r²SCAN is typically 20 to 30% too narrow, by our tests."], "values": {"sites": {"Ac": {"Vzz_1e21_V_per_m2": 23.9, "asymmetry": 0.19}, "O1": {"Vzz_1e21_V_per_m2": 12.2, "asymmetry": 0.04, "isotope": "17O", "quadrupole_coupling_size_MHz": 7.53, "highest_NQR_line_MHz": 2.26}, "O2": {"Vzz_1e21_V_per_m2": 13.0, "asymmetry": 0.0, "isotope": "17O", "quadrupole_coupling_size_MHz": 8.05, "highest_NQR_line_MHz": 2.41}, "H1": {"Vzz_1e21_V_per_m2": 4.35, "asymmetry": 0.01, "isotope": "2H", "quadrupole_coupling_size_MHz": 0.301, "highest_NQR_line_MHz": 0.226}, "H2": {"Vzz_1e21_V_per_m2": 4.4, "asymmetry": 0.01, "isotope": "2H", "quadrupole_coupling_size_MHz": 0.304, "highest_NQR_line_MHz": 0.229}, "Cl": {"Vzz_1e21_V_per_m2": 1.5, "asymmetry": 0.66, "Vzz_axis": "at 51° to the line to its nearest atom, an H", "isotope": "35Cl", "quadrupole_coupling_size_MHz": 2.95, "highest_NQR_line_MHz": 1.58}}}, "structure": {"cell": {"a": 6.515, "b": 4.158, "c": 7.116, "beta": 114.34}, "sites": [["Ac", "2e", 0.1839, 0.25, 0.3615], ["O", "2e", 0.0797, 0.25, 0.6691], ["O", "2e", 0.6036, 0.25, 0.4207], ["H", "2e", 0.2049, 0.25, 0.803], ["H", "2e", 0.6098, 0.25, 0.2875], ["Cl", "2e", 0.742, 0.25, 0.9415]], "relaxed_in": "r²SCAN", "starting_structure": "a guess, made by putting other elements into another crystal's structure, and relaxing or resizing it with learned potentials"}, "ground_state": {"method": "r²SCAN", "program": "dft", "energy_above_hull_meV_per_atom": 0, "magnetic_order": "none"}, "notes_on_the_results": {"notes": ["By Löwdin's projections, Cl's p orbital along the axis of Vzz holds 1.80 electrons, and the two across it 1.84 each on average. These counts move charge from anions to cations, so they compare only between sites with like neighbours, and to about 0.03 electron. In our tests an imbalance of under 0.2 electron followed the gradient poorly."]}, "run_times": {"this_property": ["r²SCAN single point with electric field gradients (12 atoms, 210 k-points): 38 s on 4 vCPUs (Intel Xeon).", "r²SCAN single point (12 atoms, 210 k-points): 46 s on 4 vCPUs (Intel Xeon).", "Together these used 5.6 vCPU-minutes."]}}